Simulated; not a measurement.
{"formula": "YBO2Se", "space_group": "Cmc2_1", "property": "point defect", "of": {"defect": "O vacancy", "site_is_one_of": [["O", "4a", 0, 0.0315, 0.0808], ["O", "4a", 0, 0.116, 0.5155]]}, "method": {"name": "DD-RSH-CAM supercell at one k-point, with the atoms held where r²SCAN left them after a search in PBEsol, and corrected for its size", "program": "VASP 6.6.1, with our DFT code for the band gap and the permittivities, and pydefect 0.10.1 for the correction", "known_error": "Seven anion vacancies' levels were 0.2 eV from measured ones on average."}, "notes": ["Charges from +2 to −2 were calculated, in a supercell of 50 atoms whose images lie 9.7 Å apart. There, at one mean-value k-point, away from Γ, VASP relaxed 13 defect structures with PBEsol, and then, with r²SCAN, the best at each charge that the defect held. A relaxation stops, often at its first step in the second functional, once it is predicted to gain under 4 meV more in the first or 8 meV in the second, and that gain is counted. One that runs out of steps may have up to 50 meV left. The size correction (after Kumagai and Oba) uses a static permittivity of 6.2 to 11.4 by axis.", "In our tests on nine oxides of Zn, Cd or main-group metals, DD-RSH-CAM's gap was always wider than the measured one, by 0.7 eV on average. So this gap may be too wide, and levels may lie nearer one edge or both than is given.", "The remaining notes are on the crystal's structure and ground state.", "The gap in r²SCAN is typically 20 to 30% too narrow, by our tests."], "caution": "Some of these results are doubtful; see the notes after them.", "values": {"host_band_gap_eV": 4.31, "stable_charges": [0, -1], "transition_levels": [{"charges": "0/-1", "above_valence_band_eV": 4.07, "below_conduction_band_eV": 0.25}]}, "structure": {"cell": {"a": 5.635, "b": 16.49, "c": 4.18}, "sites": [["Y", "4a", 0, 0.1805, 0], ["B", "4a", 0, 0.0403, 0.4118], ["O", "4a", 0, 0.0315, 0.0808], ["O", "4a", 0, 0.116, 0.5155], ["Se", "4a", 0, 0.31, 0.5076]], "relaxed_in": "r²SCAN", "starting_structure": "a calculated one from the Open Quantum Materials Database"}, "ground_state": {"method": "r²SCAN", "program": "our DFT code", "energy_above_hull_meV_per_atom": 0, "magnetic_order": "none"}, "notes_on_the_results": {"notes": ["VASP then ran DD-RSH-CAM on three of the defect's structures and on the perfect cell, with the atoms held. Those are the states that were stable in r²SCAN or might become so, and the hybrid hasn't tested any other charge. The valence-band top is the perfect cell's highest level, moved by r²SCAN's step from its k-point to the true top, and the gap of 4.3 eV is DD-RSH-CAM's by our DFT code. DD-RSH-CAM's share of exact exchange falls from 100% at short range to 25% at long range, which is the inverse of the crystal's electronic permittivity, and is half way between at 0.4 Å.", "As the Fermi level rises through the gap, the defect's charge goes from 0 to −1. (0/−1) lies 4.07 eV above the valence-band top and 0.25 eV below the conduction-band bottom. No positive state was found to be stable in the gap.", "Counting from the valence-band top, the study from r²SCAN's energies, in HSE06's gap of 3.3 eV, has (0/−1) at 3.09 eV. That puts (0/−1) 0.19 eV below HSE06's conduction-band bottom.", "At a charge of 0, its 2 nearest B (at first 1.39 Å away) move by 0.1 to 0.4 Å inwards. At a charge of −1, with one unpaired electron and 61% of the atoms' spin on two B, its 2 nearest B (at first 1.39 Å away) move about 0.3 Å inwards.", "At a charge of −2, DD-RSH-CAM leaves a force of 1.0 eV/Å, net of any in the perfect cell, on an atom of a localised state that misses being stable by 0.40 eV, so that state might gain up to some tenths of an eV by relaxing.", "It didn't settle on every site, so a lower one may have been missed."]}, "run_times": {"this_property": ["Our DFT code, r²SCAN DFPT permittivity and Born charges with their ground state (10 atoms, 48 k-points, further k-points of its own for the field's response): 17 s on 16 vCPUs (AMD EPYC).", "Our DFT code, RPA@r²SCAN dielectric matrix at one q-point with its ground state (10 atoms, 6 k-points, 810 empty bands, 150 eV screening cutoff): 30 s on 16 vCPUs (AMD EPYC).", "Our DFT code, DD-RSH-CAM single point (10 atoms, 48 k-points): 9.9 min on 16 vCPUs (AMD EPYC).", "Our DFT code, DD-RSH-CAM's screened stand-in single point with band energies (10 atoms, 48 k-points, bands at 2 k-points): 11 min on 16 vCPUs (AMD EPYC).", "Our DFT code, r²SCAN single point (10 atoms, 48 k-points): 8 s on 4 vCPUs (AMD EPYC).", "Our DFT code, HSE06 single point with band energies (10 atoms, 48 k-points, bands at 2 k-points): 8.1 min on 16 vCPUs (AMD EPYC).", "Our DFT code, r²SCAN single point with band energies (10 atoms, 105 k-points, bands at 4 k-points): 11 s on 4 vCPUs (AMD EPYC).", "Our DFT code, r²SCAN DFPT Γ-point phonons, permittivity and Born charges with their ground state (10 atoms, 48 k-points, further k-points of its own for the field's response): 30 s on 16 vCPUs (AMD EPYC).", "pydefect, finite-size charge corrections, 13 runs: 2 to 4 s each on 4 vCPUs, summing to 36 s.", "Its runs, timed or not, include those on the perfect crystal, and the semilocal search for the defect's structures."]}}